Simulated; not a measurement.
{"formula": "Ti2MoRh", "space_group": "P4/mmm", "property": "Bader charges", "method": {"name": "r²SCAN, with Bader's analysis of the density", "program": "our DFT code", "known_error": "In our tests on over 100 crystals, our DFT code's and VASP's mean charges of an element differed by 0.01 e in the median, and by about 0.3 e at most, in perchlorates, where our DFT code's match a calculation with all the electrons."}, "notes": ["A Bader charge is not an oxidation state: in a salt it's usually smaller, and in an alloy it also counts how the atoms share the space.", "Our own script averages the atoms' charges, and gives any maximum of the density on a bond between two like atoms of a non-metal or metalloid to those atoms.", "Electrons between the atoms, as in an electride, count as an atom's unless the density has a maximum there."], "caution": "The crystal's structure or ground state is in some doubt; see the notes after the results.", "structure": {"cell": {"a": 3.108, "c": 6.278}, "sites": [["Ti", "2g", 0, 0, 0.2474], ["Mo", "1c", 0.5, 0.5, 0], ["Rh", "1d", 0.5, 0.5, 0.5]], "relaxed_in": "r²SCAN", "starting_structure": "a calculated one from the Open Quantum Materials Database"}, "values": {"mean_charges_e": {"Ti": 1.27, "Mo": -1.07, "Rh": -1.46}, "mean_basin_volumes_Å3": {"Ti": 9.9, "Mo": 20.1, "Rh": 20.7}}, "ground_state": {"method": "r²SCAN", "program": "our DFT code", "energy_above_hull_meV_per_atom": 26, "magnetic_order": "none"}, "notes_on_the_results": {"notes": ["The remaining notes are on the crystal's structure and ground state.", "Another structure of this formula, one from OQMD in space group P4/mmm too but with its atoms arranged differently, lies 9 meV per atom below the crystal."]}, "run_times": {"this_property": ["Our DFT code, r²SCAN single point with Bader charges (4 atoms, 3,388 k-points): 14 s on 4 vCPUs (AMD EPYC)."]}}